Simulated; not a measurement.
{"formula": "Nb2FeB2", "space_group": "P4/mbm", "property": "orbital make-up of the electronic states", "method": {"name": "r²SCAN, with Löwdin's projections of the states", "program": "our DFT code", "known_error": "In our tests on 61 crystals, our DFT code and VASP agreed within 0.05 eV on a centre and 1 point on a share nine times in ten, but another choice of orbitals often changes a share by 10 to 60% of itself, and typically moves a centre by 0.1 eV, or by 0.3 for an early metal's d and 0.7 for a metal's p."}, "notes": ["Our DFT code projects the states on free atoms' orbitals, made orthogonal by Löwdin's method, and our own script averages over energy, so counts and shares are approximate.", "A shell's centre is the mean energy of the middle 80% of its filled states, over all its element's atoms, and its marks are the means around their 10% and 90% points. Its count includes its share of the bonds, so a formally empty shell has one too.", "Energies are from the Fermi level, and states are counted down to −12 eV, or −17 for Nb 4d and B 2p. A shell may have gaps between its marks, so its centre is a mean and needn't be a level. Weight in a distant band can pull a mark far out, and the centre too.", "Densities of states are of both spins, and are converged to about 5%, except beside narrow peaks and in dips. Those at the Fermi level are averaged over about 0.1 eV, so beside a steep edge they take in its tail.", "The rest of the states lies in shells that aren't named, such as most elements' outer s, or in no orbital, as between the atoms. Most metals' empty p shells aren't projected on, so their neighbours' counts and shares take in part of that weight.", "The remaining notes are on the crystal's structure and ground state.", "r²SCAN puts the magnetic metals Cr, Fe and Co too low in energy beside many of their compounds, so one that has been made can seem unstable, most of all where that element is among its competing phases.", "r²SCAN can give a metal moments that are too large, or that the real one lacks, and can choose the wrong order."], "structure": {"cell": {"a": 5.914, "c": 3.268}, "sites": [["Nb", "4g", 0.1812, 0.6812, 0], ["Fe", "2b", 0, 0, 0.5], ["B", "4h", 0.3925, 0.8925, 0.5]], "relaxed_in": "r²SCAN", "starting_structure": "a calculated one from the Materials Project"}, "values": {"filled_shells": {"Nb 4d": {"electrons_per_atom": 4.2, "centre_eV": -2.98, "lower_mark_eV": -6.7, "upper_mark_eV": -0.7}, "Fe 3d": {"electrons_per_atom": 6.6, "centre_eV": -2.42, "lower_mark_eV": -4.3, "upper_mark_eV": -0.8}, "B 2p": {"electrons_per_atom": 2.6, "centre_eV": -3.7, "lower_mark_eV": -7.0, "upper_mark_eV": -1.5}}, "states_at_the_fermi_level_per_eV_per_atom": 0.32, "mean_states_per_eV_per_atom_in_ranges_from_the_fermi_level": {"−1.5 to 0 eV": 0.61, "−0.3 to 0 eV": 0.36, "0 to 0.3 eV": 0.25, "0 to 1.5 eV": 0.36}, "shares_at_the_fermi_level_percent": {"Nb 4d": 53, "Fe 3d": 28, "B 2p": 12, "the rest": 7}, "states_at_the_fermi_level_per_eV_per_atom_of_its_element": {"Nb 4d": 0.43, "Fe 3d": 0.45, "B 2p": 0.098}}, "ground_state": {"method": "r²SCAN", "program": "our DFT code", "energy_above_hull_meV_per_atom": 19, "magnetic_order": "antiferromagnetic"}, "notes_on_the_results": {"notes": ["Within 1.5 eV of the Fermi level the density of states, per eV and atom and averaged over about 0.1 eV, is highest (0.97) at −1.45 eV. It stays above half of that from −1.68 to −0.38 eV. Within 1.5 eV of the Fermi level it is lowest (0.22) at +0.25 eV."]}, "run_times": {"this_property": ["Our DFT code, r²SCAN single point with density of states (10 atoms, 396 k-points, 2,420-point k-mesh for the density of states, spin-polarised): 39 s on 16 vCPUs (Intel Xeon)."]}}